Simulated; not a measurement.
{"formula": "Eu2Cl5", "space_group": "C2/c", "property": "electric field gradients and quadrupole couplings", "method": {"name": "r²SCAN+rVV10", "program": "dft", "known_error": "In our tests on 74 crystals, none a known magnet or with a U, 83 quadrupole couplings lay typically 10% from the measured ones, but small ones can be far off, and in four salts with nearly degenerate d orbitals Fe's Mössbauer splittings were mostly 1.6 to 3 times too large."}, "notes": ["The gradients are for atoms at rest. Vzz is the tensor's principal value of largest size. A coupling is the size of eQVzz/h, for the isotope's tabulated quadrupole moment Q (Stone, IAEA, INDC(NDS)-0833, 2021). A site's number counts its element's sites in the structure's order.", "Spin–orbit coupling is left out, which can move the gradients at and beside Eu. In our tests it moved some heavy elements' by next to nothing, and Bi's in Bi₂Se₃ by over half.", "The gradients are those of the magnetic state, whose order, uneven filling of the orbitals or slight distortion can give a site a gradient or an asymmetry that the structure's symmetry forbids. Where it makes a site's atoms differ, the largest is given. An NQR line leaves out the hyperfine field of that order, which would split it.", "The remaining notes are on the crystal's structure and ground state.", "r²SCAN can make the volume of a compound of divalent Eu 5% too small."], "caution": "Some of these results are doubtful; see the notes after them.", "values": {"sites": {"Eu": {"Vzz_1e21_V_per_m2": null}, "Cl1": {"Vzz_1e21_V_per_m2": 3.44, "asymmetry": 0.15, "Vzz_axis": "at 27° to its shortest bond (to Eu)", "isotope": "35Cl", "quadrupole_coupling_size_MHz": 6.8, "highest_NQR_line_MHz": 3.41}, "Cl2": {"Vzz_1e21_V_per_m2": -4.22, "asymmetry": 0.82, "Vzz_axis": "at 81° to its shortest bond (to Eu)", "isotope": "35Cl", "quadrupole_coupling_size_MHz": 8.33, "highest_NQR_line_MHz": 4.61}, "Cl3": {"Vzz_1e21_V_per_m2": -6.11, "asymmetry": 0.45, "Vzz_axis": "at 85° to its shortest bond (to Eu)", "isotope": "35Cl", "quadrupole_coupling_size_MHz": 12.1, "highest_NQR_line_MHz": 6.24}}}, "structure": {"cell": {"a": 15.248, "b": 6.39, "c": 7.245, "beta": 98.02}, "sites": [["Eu", "8f", 0.1135, 0.2242, 0.0855], ["Cl", "4e", 0, 0.9251, 0.25], ["Cl", "8f", 0.0861, 0.3761, 0.4319], ["Cl", "8f", 0.2183, 0.0795, 0.8196]], "relaxed_in": "r²SCAN+rVV10", "starting_structure": "a guess, made by putting other elements into another crystal's structure, and relaxing or resizing it with learned potentials"}, "ground_state": {"method": "r²SCAN+rVV10", "program": "dft", "energy_above_hull_meV_per_atom": 0, "magnetic_order": "ferromagnetic", "kind_of_order_is_decided_in_this_method": false}, "notes_on_the_results": {"notes": ["In 10²¹ V/m², Vzz comes out as −4.77 (asymmetry 0.24) at Eu. That isn't given as a value, since the f shell isn't half full, and this calculation can't be relied on for which of its orbitals are filled.", "By Löwdin's projections, Cl1's p orbital along the axis of Vzz holds 1.78 electrons, and the two across it 1.82 each on average; Cl2's p orbital along the axis of Vzz holds 1.86 electrons, and the two across it 1.79 each on average; Cl3's p orbital along the axis of Vzz holds 1.87 electrons, and the two across it 1.78 each on average. These counts move charge from anions to cations, so they compare only between sites with like neighbours, and to about 0.03 electron. In our tests an imbalance of under 0.2 electron followed the gradient poorly.", "Where the asymmetry is near 1, Vzz's sign and axis say little.", "The remaining notes are on the crystal's structure and ground state.", "The magnetic order is undecided, since the lowest states are too close to rank with confidence.", "r²SCAN puts europium's filled 4f states too high, which often closes a gap, and then makes its magnetic order unreliable. In that functional the crystal's electrons nearly fill whole bands, so the real one may well be a semiconductor.", "r²SCAN+rVV10 can choose the wrong magnetic order in a metal."]}, "run_times": {"this_property": ["r²SCAN+rVV10 single point with electric field gradients, 2 runs (14 atoms, spin-polarised): 2.4 min (288 k-points) and 4.1 min (540 k-points) on 16 vCPUs (Intel Xeon).", "r²SCAN+rVV10 single point (14 atoms, 288 k-points, spin-polarised): 4.8 min on 16 vCPUs (Intel Xeon).", "Together these used 3.0 vCPU-hours."]}}